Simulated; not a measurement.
{"formula": "Cs2KFeOF5", "space_group": "I4mm", "property": "effective masses", "method": {"name": "r²SCAN+U without spin–orbit coupling or phonons, as the bare bands' conductivity masses, averaged over each edge's carriers at 300 K", "program": "The DFT code and BoltzTraP2 26.3.1"}, "notes": ["A carrier's mass is the harmonic mean over directions.", "The distance to the next band is the least at one k-point, among the states within 0.1 eV of the edge.", "The masses are averaged over magnetic domains.", "The moments are held in their order, which a real crystal may have lost at 300 K. Another order, even of nearly the same energy, can halve or double a heavy mass.", "Values are capped at 50 mₑ. A heavier mass is only rough, and the interpolation's noise can make it far too light.", "These masses can depend strongly on the U, and with the same U two codes differed by a quarter in one of our tests. Real carriers in such a crystal may hop as small polarons, which are left out.", "The remaining notes are on the crystal's structure and ground state.", "In our tests on five chlorides and bromides, the gap in r²SCAN with a U was up to 1.5 eV too narrow. We have tested no fluoride, whose gap may be several eV too narrow.", "r²SCAN+U can choose the wrong magnetic order, or give one to a crystal that really has none."], "caution": "Some of these results are doubtful; see the notes after them.", "values": {"electron_mass_mₑ": 4.9, "electron_masses_by_direction_mₑ": {"in the ab plane": 13, "along c": 2.2}, "electron_density_of_states_mass_mₑ": 4.7, "effective_density_of_conduction_states_at_300_K_per_cm3": 2.6e+20, "distance_to_the_next_conduction_band_of_its_spin_eV": 1.29, "hole_mass_mₑ": 46, "hole_masses_by_direction_mₑ": {"in the ab plane": 33, "along c": "over 50"}, "hole_density_of_states_mass_mₑ": 31, "effective_density_of_valence_states_at_300_K_per_cm3": 4.4e+21, "distance_to_the_next_valence_band_of_its_spin_eV": 0.0}, "structure": {"cell": {"a": 6.405, "c": 8.825}, "sites": [["Cs", "4b", 0, 0.5, 0], ["K", "2a", 0, 0, 0.25], ["Fe", "2a", 0, 0, 0.74], ["O", "2a", 0, 0, 0.5513], ["F", "2a", 0, 0, 0.9567], ["F", "8c", 0.2151, 0.2151, 0.7534]], "relaxed_in": "r²SCAN+U (U = 2.5 eV on Fe)", "starting_structure": "a calculated one from the Open Quantum Materials Database"}, "ground_state": {"method": "r²SCAN+U", "program": "dft", "energy_above_hull_meV_per_atom": 82, "magnetic_order": "antiferromagnetic", "kind_of_order_is_decided_in_this_method": false}, "notes_on_the_results": {"notes": ["Holes: 32.6 mₑ in the ab plane and 270 along c, with a harmonic mean of 46.1. Their density-of-states mass, with all bands and valleys, is 31.3 mₑ. At the edge's own wavevector, the next band of its spin lies 0.01 eV lower. Among the states within 0.1 eV of the edge, that vertical distance falls to zero.", "The gap of these bands, 2.05 eV, is well under HSE06's, 3.66, but HSE06 can overstate the gaps of such compounds, so either may be the nearer.", "The magnetic cell is twice as large as the crystal's primitive cell. That folds the bands, so the next band can be the same one, brought from another wavevector.", "The remaining notes are on the crystal's structure and ground state.", "The magnetic order is undecided, since the lowest states are too close to rank with confidence.", "The gap depends on the order: in r²SCAN+U and on the same k-points, another state, with a net moment of 4.0 μB per formula unit, has a gap that is 0.15 eV narrower."], "on_the_method": {"known_error": "We have no test on magnets or on bands as narrow as its electrons' and holes', whose masses depend strongly on the functional and the U, and whose real carriers often hop as small polarons."}}, "run_times": {"this_property": ["r²SCAN+U single point with band energies, 4 runs (20 atoms, 96 k-points, spin-polarised): from 27 s (bands at 36 k-points) to 4.2 min (bands at 320 k-points) on 16 vCPUs (Intel Xeon), summing to 10 min.", "BoltzTraP2, band interpolation and Boltzmann transport (20 atoms, 12 bands, 197 irreducible k-points): 6 s on 4 vCPUs (AMD EPYC).", "Together these used 2.7 vCPU-hours."]}}